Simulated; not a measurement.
{"material": "amorphous Ga₂Sr₂O₅ on Si", "family": "amorphous insulators on silicon, germanium and other cubic channels", "design": {"channel": "Si", "host": "Ga", "guest": "Sr", "share": 0.5, "nitrogen": 0}, "what": "one periodic stack of amorphous Ga₂Sr₂O₅ and Si(001), with two interfaces", "formula": "Ga28Sr28O86Si88", "method": "A stack is periodic, with two abrupt interfaces on Si(001), and has no native oxide, interlayer, hydrogen or fixed charge. The insulator has just enough extra anions to take the electrons of the faces' cut bonds. The insulator was melted and quenched between the faces by the learned potential PET-MAD, with every mass set to 25 u, under restraints that keep the channel whole, its back bonds free of anions, the anions apart and the film unpolarised. Then r²SCAN relaxed it for up to about eight steps at one k-point, with the channel's inner planes held, and lined up the two sides by the potentials at their atoms. The insulator's edges are medians over 6 cells of the glass alone, which PET-MAD quenched and r²SCAN relaxed. They are from PBE0 with 1/ε∞ of exact exchange, in one snapshot of PET-MAD's zero-point and 300 K vibrations. The channel's edges are HSE06's at r²SCAN's lattice, with the valence edge raised as spin–orbit coupling raises r²SCAN's. The code is our DFT code, but for the channel's lattice and spin–orbit shift and the glass's ε∞, which are VASP's.", "check_against_measurements": {"summary": "This method failed its check, against internal photoemission from one group on 12 channels and photoemission from seven groups on silicon. Between channels, a change in the insulator's conduction edge over the channel's valence edge was 0.68 eV off (root mean square), where 0.5 was allowed and predicting no change gives 0.70. A change of insulator was 0.69 eV off for electrons, against 0.64, and 0.87 for holes, against 0.92. Without silica, both were about twice as far off as predicting no change. Against internal photoemission, the conduction edges of insulators other than silica lay 0.5 eV too low on silicon, on average, and 0.5 eV too high on germanium. Barriers for holes were 0.7 eV too high on average, and Al₂O₃'s and HfO₂'s on silicon 0.9 to 2.3 eV too high. Nine of the alloy channels weren't compared, SiGe among them. The channel's gap, which the barrier for electrons subtracts, is unchecked, as are the density, the permittivity and the bonds.", "properties": {}}, "caveats": ["The potential feels no long-range field, and it sets where the ions near the interface end up, and so the interface's dipole. Melting eight pairs again in r²SCAN moved their mean barriers by up to 0.7 eV, and the standard errors leave that out.", "A stack has a gap if r²SCAN gives it over 0.3 eV at its one k-point. The others are averaged in, and the mean is unsound if they are the majority.", "By our own rule, a cell is partly crystallised if its cations' strongest Bragg peak is over half a perfect crystal's. Glassy ones have 0.15 to 0.4 of it, and some lie between.", "The hybrid's gaps of these glasses can miss those of real films by about 2 eV either way. Silica's is 9.9 eV against a measured 8.9 (Afanas'ev and Stesmans, 2000)."], "this_stack": {"electron_barrier_ev": 0.985, "hole_barrier_ev": 3.159, "r2scan_gap_at_one_k_point_ev": 1.093}, "mean_of_all_stacks": {"electron_barrier_ev": 0.602, "hole_barrier_ev": 3.541, "percent_with_a_gap": 90.0}, "partly_crystallised": false, "strongest_bragg_peak_of_the_cations": 0.259, "mean_atom_of_the_channel_faces": {"bonds_to_insulator_anions": 2.062, "bonds_to_insulator_cations": 0.062, "bonds_along_the_face": 0.0, "share_with_under_four_bonds": 0.0}, "largest_force_left_ev_angstrom": 0.068, "quench_ps": 13.8, "structure_from_learned_potential": {"lattice_angstrom": [[10.88, 0.0, 0.0], [0.0, 10.88, 0.0], [0.0, 0.0, 34.466]], "sites_fractional": [["Si", 0.9791, 0.9765, 0.3965], ["Si", 0.2654, 0.2726, 0.3919], ["Si", 0.9878, 0.4759, 0.3958], ["Si", 0.2645, 0.7692, 0.3863], ["Si", 0.4877, 0.9705, 0.391], ["Si", 0.7607, 0.2828, 0.4125], ["Si", 0.4754, 0.4828, 0.3982], ["Si", 0.766, 0.7701, 0.3977], ["Si", 0.123, 0.3744, 0.3533], ["Si", 0.3762, 0.1223, 0.3554], ["Si", 0.117, 0.8787, 0.3527], ["Si", 0.3779, 0.6202, 0.3536], ["Si", 0.6276, 0.3721, 0.3614], ["Si", 0.8682, 0.1325, 0.3608], ["Si", 0.632, 0.8691, 0.3534], ["Si", 0.8741, 0.6225, 0.3589], ["Si", 0.9952, 0.2438, 0.3167], ["Si", 0.248, 0.0025, 0.3151], ["Si", 0.9962, 0.745, 0.316], ["Si", 0.2484, 0.5006, 0.3148], ["Si", 0.5045, 0.2515, 0.3176], ["Si", 0.7548, 0.0055, 0.3169], ["Si", 0.5018, 0.7475, 0.3149], ["Si", 0.747, 0.4982, 0.3183], ["Si", 0.125, 0.125, 0.2762], ["Si", 0.375, 0.375, 0.2762], ["Si", 0.125, 0.625, 0.2762], ["Si", 0.375, 0.875, 0.2762], ["Si", 0.625, 0.125, 0.2762], ["Si", 0.875, 0.375, 0.2762], ["Si", 0.625, 0.625, 0.2762], ["Si", 0.875, 0.875, 0.2762], ["Si", 0.0, 0.0, 0.2367], ["Si", 0.25, 0.25, 0.2367], ["Si", 0.0, 0.5, 0.2367], ["Si", 0.25, 0.75, 0.2367], ["Si", 0.5, 0.0, 0.2367], ["Si", 0.75, 0.25, 0.2367], ["Si", 0.5, 0.5, 0.2367], ["Si", 0.75, 0.75, 0.2367], ["Si", 0.125, 0.375, 0.1973], ["Si", 0.375, 0.125, 0.1973], ["Si", 0.125, 0.875, 0.1973], ["Si", 0.375, 0.625, 0.1973], ["Si", 0.625, 0.375, 0.1973], ["Si", 0.875, 0.125, 0.1973], ["Si", 0.625, 0.875, 0.1973], ["Si", 0.875, 0.625, 0.1973], ["Si", 0.0, 0.25, 0.1578], ["Si", 0.25, 0.0, 0.1578], ["Si", 0.0, 0.75, 0.1578], ["Si", 0.25, 0.5, 0.1578], ["Si", 0.5, 0.25, 0.1578], ["Si", 0.75, 0.0, 0.1578], ["Si", 0.5, 0.75, 0.1578], ["Si", 0.75, 0.5, 0.1578], ["Si", 0.125, 0.125, 0.1184], ["Si", 0.375, 0.375, 0.1184], ["Si", 0.125, 0.625, 0.1184], ["Si", 0.375, 0.875, 0.1184], ["Si", 0.625, 0.125, 0.1184], ["Si", 0.875, 0.375, 0.1184], ["Si", 0.625, 0.625, 0.1184], ["Si", 0.875, 0.875, 0.1184], ["Si", 0.9946, 0.0049, 0.081], ["Si", 0.2467, 0.2539, 0.0774], ["Si", 0.0028, 0.4964, 0.0757], ["Si", 0.2529, 0.7464, 0.0798], ["Si", 0.5029, 0.9989, 0.0774], ["Si", 0.7504, 0.2492, 0.0767], ["Si", 0.5023, 0.4979, 0.0797], ["Si", 0.7518, 0.748, 0.0787], ["Si", 0.1266, 0.3739, 0.0321], ["Si", 0.3761, 0.1287, 0.0394], ["Si", 0.121, 0.8763, 0.0462], ["Si", 0.3789, 0.6206, 0.0404], ["Si", 0.6249, 0.3793, 0.0376], ["Si", 0.8761, 0.1197, 0.0366], ["Si", 0.625, 0.866, 0.0376], ["Si", 0.8792, 0.6282, 0.0377], ["Si", 0.0292, 0.2118, 0.9939], ["Si", 0.2347, 0.0034, 0.0067], ["Si", 0.995, 0.7752, 0.0018], ["Si", 0.2775, 0.4926, 0.9958], ["Si", 0.4734, 0.2754, 0.9986], ["Si", 0.7696, 0.9642, 0.9977], ["Si", 0.5164, 0.7205, 0.9981], ["Si", 0.7354, 0.5266, 0.9981], ["Sr", 0.2568, 0.381, 0.793], ["O", 0.7138, 0.339, 0.8962], ["O", 0.2295, 0.7756, 0.9005], ["O", 0.8641, 0.3545, 0.5072], ["Sr", 0.989, 0.3562, 0.5667], ["Sr", 0.2911, 0.0353, 0.4496], ["O", 0.7605, 0.6063, 0.8831], ["O", 0.5489, 0.3652, 0.7143], ["Ga", 0.026, 0.9026, 0.7355], ["O", 0.4594, 0.8142, 0.8023], ["Ga", 0.9113, 0.5107, 0.6348], ["O", 0.3781, 0.7781, 0.7228], ["Ga", 0.6945, 0.583, 0.8345], ["O", 0.5326, 0.5868, 0.7619], ["O", 0.2209, 0.4474, 0.5811], ["O", 0.5306, 0.5506, 0.8439], ["O", 0.2623, 0.3568, 0.8722], ["O", 0.8633, 0.9436, 0.7242], ["O", 0.0528, 0.9975, 0.4384], ["O", 0.8882, 0.3719, 0.4131], ["Ga", 0.1218, 0.6477, 0.4655], ["Sr", 0.4655, 0.019, 0.9276], ["Ga", 0.2119, 0.4699, 0.6341], ["Ga", 0.8737, 0.1245, 0.7261], ["Sr", 0.0181, 0.2186, 0.4711], ["O", 0.0346, 0.5267, 0.4384], ["O", 0.756, 0.4726, 0.7924], ["O", 0.5251, 0.0105, 0.4342], ["O", 0.4379, 0.3079, 0.5458], ["O", 0.2163, 0.1659, 0.8201], ["O", 0.3782, 0.3846, 0.9832], ["O", 0.5269, 0.2198, 0.959], ["O", 0.4923, 0.6037, 0.6774], ["O", 0.921, 0.0161, 0.5064], ["O", 0.6819, 0.9981, 0.7997], ["Sr", 0.0683, 0.3412, 0.7117], ["O", 0.2808, 0.9248, 0.9696], ["O", 0.9974, 0.7849, 0.7722], ["Ga", 0.3103, 0.1935, 0.8658], ["O", 0.2005, 0.8941, 0.4991], ["Sr", 0.8173, 0.5487, 0.4688], ["O", 0.6905, 0.0967, 0.7144], ["O", 0.3556, 0.3983, 0.6539], ["O", 0.1616, 0.2898, 0.5202], ["O", 0.8267, 0.2897, 0.7448], ["O", 0.2945, 0.8971, 0.5826], ["Ga", 0.2679, 0.7507, 0.9511], ["O", 0.629, 0.6265, 0.984], ["O", 0.6783, 0.3604, 0.448], ["Sr", 0.0626, 0.0413, 0.6319], ["Sr", 0.0383, 0.2455, 0.8786], ["Sr", 0.2915, 0.8912, 0.8473], ["O", 0.7231, 0.7416, 0.8145], ["O", 0.2469, 0.0635, 0.8935], ["O", 0.2417, 0.5966, 0.4978], ["O", 0.3739, 0.8676, 0.4022], ["O", 0.7663, 0.4238, 0.6306], ["Sr", 0.8191, 0.6754, 0.751], ["O", 0.7299, 0.9052, 0.551], ["O", 0.8655, 0.8819, 0.4097], ["Sr", 0.4887, 0.3972, 0.901], ["O", 0.2329, 0.2159, 0.7377], ["Ga", 0.8992, 0.3539, 0.7926], ["O", 0.2296, 0.9327, 0.7757], ["O", 0.1974, 0.6429, 0.6391], ["O", 0.6705, 0.1469, 0.5212], ["Sr", 0.7511, 0.2351, 0.9559], ["O", 0.4449, 0.7599, 0.9589], ["Sr", 0.1694, 0.5592, 0.8836], ["Ga", 0.6084, 0.0947, 0.7625], ["Ga", 0.6095, 0.8651, 0.8247], ["O", 0.0236, 0.8312, 0.6132], ["O", 0.9937, 0.739, 0.4864], ["Ga", 0.0584, 0.7356, 0.6557], ["O", 0.4744, 0.1902, 0.875], ["O", 0.884, 0.8687, 0.9836], ["O", 0.5784, 0.9109, 0.8744], ["Ga", 0.3529, 0.044, 0.606], ["Sr", 0.3249, 0.3943, 0.4813], ["O", 0.3784, 0.0813, 0.5117], ["Sr", 0.1342, 0.6769, 0.5663], ["Sr", 0.1831, 0.6703, 0.7522], ["O", 0.5112, 0.0428, 0.5813], ["O", 0.9826, 0.4517, 0.8902], ["O", 0.2143, 0.7242, 0.428], ["O", 0.7084, 0.7329, 0.4393], ["Sr", 0.8071, 0.7755, 0.609], ["O", 0.2102, 0.2334, 0.4338], ["O", 0.9762, 0.2256, 0.9508], ["Sr", 0.7648, 0.1928, 0.6434], ["Ga", 0.0336, 0.904, 0.4867], ["Ga", 0.5677, 0.8729, 0.5677], ["O", 0.8923, 0.1423, 0.5857], ["O", 0.3534, 0.012, 0.6566], ["Sr", 0.08, 0.9557, 0.9257], ["Ga", 0.1871, 0.1003, 0.772], ["Ga", 0.3861, 0.8991, 0.7585], ["O", 0.4861, 0.5379, 0.4411], ["O", 0.0527, 0.4107, 0.6445], ["Ga", 0.8251, 0.4661, 0.9045], ["O", 0.0845, 0.7513, 0.9654], ["O", 0.6592, 0.7925, 0.7154], ["Ga", 0.821, 0.0473, 0.55], ["Ga", 0.6593, 0.366, 0.7558], ["O", 0.5675, 0.7439, 0.6014], ["O", 0.458, 0.0419, 0.7476], ["O", 0.7918, 0.1677, 0.4444], ["Sr", 0.9026, 0.9586, 0.8135], ["O", 0.7474, 0.959, 0.6436], ["Sr", 0.6793, 0.1763, 0.8491], ["O", 0.9213, 0.642, 0.6706], ["O", 0.3701, 0.3736, 0.4053], ["Ga", 0.5262, 0.6944, 0.7213], ["O", 0.1322, 0.1009, 0.9887], ["O", 0.2729, 0.4829, 0.7284], ["O", 0.2796, 0.6148, 0.8139], ["O", 0.0377, 0.4337, 0.7772], ["O", 0.2566, 0.5717, 0.9562], ["O", 0.4777, 0.8434, 0.5221], ["Ga", 0.7221, 0.9324, 0.6937], ["Ga", 0.2697, 0.2941, 0.5618], ["O", 0.2418, 0.1669, 0.5959], ["Sr", 0.372, 0.7904, 0.6491], ["O", 0.7973, 0.4644, 0.9606], ["Ga", 0.414, 0.4687, 0.7013], ["Ga", 0.4434, 0.631, 0.8059], ["O", 0.9423, 0.5754, 0.5855], ["Ga", 0.5044, 0.1534, 0.539], ["Sr", 0.4011, 0.1838, 0.6959], ["Sr", 0.7617, 0.8265, 0.9076], ["Sr", 0.708, 0.9551, 0.4704], ["Sr", 0.4145, 0.7216, 0.4672], ["Ga", 0.7381, 0.2645, 0.4888], ["O", 0.0214, 0.0656, 0.7584], ["O", 0.9488, 0.164, 0.6804], ["O", 0.9155, 0.9559, 0.8808], ["O", 0.1141, 0.8399, 0.6948], ["O", 0.7059, 0.0063, 0.9576], ["O", 0.8918, 0.2271, 0.8263], ["Ga", 0.3304, 0.9299, 0.5321], ["O", 0.597, 0.2446, 0.7866], ["Sr", 0.5626, 0.5121, 0.619]]}, "structure_after_r2scan": {"lattice_angstrom": [[10.88, 0.0, 0.0], [0.0, 10.88, 0.0], [0.0, 0.0, 34.466]], "sites_fractional": [["Si", 0.9792, 0.9789, 0.3957], ["Si", 0.2657, 0.2764, 0.392], ["Si", 0.9869, 0.4781, 0.3951], ["Si", 0.2638, 0.7727, 0.3865], ["Si", 0.4868, 0.9745, 0.3909], ["Si", 0.7619, 0.2783, 0.408], ["Si", 0.4754, 0.4868, 0.3984], ["Si", 0.7645, 0.7743, 0.3962], ["Si", 0.1241, 0.3771, 0.3531], ["Si", 0.3755, 0.1253, 0.3554], ["Si", 0.117, 0.8804, 0.3526], ["Si", 0.3766, 0.6231, 0.3543], ["Si", 0.6255, 0.3763, 0.3609], ["Si", 0.8698, 0.1349, 0.3607], ["Si", 0.6306, 0.8732, 0.3528], ["Si", 0.8729, 0.6239, 0.3584], ["Si", 0.9963, 0.2457, 0.3164], ["Si", 0.2489, 0.0036, 0.315], ["Si", 0.9966, 0.746, 0.3158], ["Si", 0.2501, 0.5024, 0.3146], ["Si", 0.5042, 0.2535, 0.3173], ["Si", 0.7558, 0.0068, 0.3165], ["Si", 0.5012, 0.7483, 0.3149], ["Si", 0.7465, 0.4987, 0.3177], ["Si", 0.125, 0.125, 0.2762], ["Si", 0.375, 0.375, 0.2762], ["Si", 0.125, 0.625, 0.2762], ["Si", 0.375, 0.875, 0.2762], ["Si", 0.625, 0.125, 0.2762], ["Si", 0.875, 0.375, 0.2762], ["Si", 0.625, 0.625, 0.2762], ["Si", 0.875, 0.875, 0.2762], ["Si", 0.0, 0.0, 0.2367], ["Si", 0.25, 0.25, 0.2367], ["Si", 0.0, 0.5, 0.2367], ["Si", 0.25, 0.75, 0.2367], ["Si", 0.5, 0.0, 0.2367], ["Si", 0.75, 0.25, 0.2367], ["Si", 0.5, 0.5, 0.2367], ["Si", 0.75, 0.75, 0.2367], ["Si", 0.125, 0.375, 0.1973], ["Si", 0.375, 0.125, 0.1973], ["Si", 0.125, 0.875, 0.1973], ["Si", 0.375, 0.625, 0.1973], ["Si", 0.625, 0.375, 0.1973], ["Si", 0.875, 0.125, 0.1973], ["Si", 0.625, 0.875, 0.1973], ["Si", 0.875, 0.625, 0.1973], ["Si", 0.0, 0.25, 0.1578], ["Si", 0.25, 0.0, 0.1578], ["Si", 0.0, 0.75, 0.1578], ["Si", 0.25, 0.5, 0.1578], ["Si", 0.5, 0.25, 0.1578], ["Si", 0.75, 0.0, 0.1578], ["Si", 0.5, 0.75, 0.1578], ["Si", 0.75, 0.5, 0.1578], ["Si", 0.125, 0.125, 0.1184], ["Si", 0.375, 0.375, 0.1184], ["Si", 0.125, 0.625, 0.1184], ["Si", 0.375, 0.875, 0.1184], ["Si", 0.625, 0.125, 0.1184], ["Si", 0.875, 0.375, 0.1184], ["Si", 0.625, 0.625, 0.1184], ["Si", 0.875, 0.875, 0.1184], ["Si", 0.9955, 0.0041, 0.0812], ["Si", 0.2472, 0.2532, 0.0776], ["Si", 0.0032, 0.4959, 0.0761], ["Si", 0.2533, 0.7462, 0.0802], ["Si", 0.5043, 0.9982, 0.0777], ["Si", 0.7513, 0.2484, 0.0768], ["Si", 0.5035, 0.4967, 0.0798], ["Si", 0.7521, 0.7479, 0.0786], ["Si", 0.1263, 0.3732, 0.0323], ["Si", 0.3785, 0.1281, 0.0401], ["Si", 0.123, 0.8764, 0.0466], ["Si", 0.38, 0.6214, 0.0412], ["Si", 0.626, 0.3773, 0.0374], ["Si", 0.8767, 0.119, 0.0368], ["Si", 0.6261, 0.8674, 0.0375], ["Si", 0.8799, 0.6272, 0.0379], ["Si", 0.0286, 0.2109, 0.9945], ["Si", 0.237, 0.0051, 0.0075], ["Si", 0.9967, 0.775, 0.0027], ["Si", 0.2799, 0.4904, 0.9977], ["Si", 0.4745, 0.2727, 0.9987], ["Si", 0.7728, 0.9646, 0.9978], ["Si", 0.5179, 0.7204, 0.9989], ["Si", 0.735, 0.5261, 0.9985], ["Sr", 0.2428, 0.3993, 0.7947], ["O", 0.7066, 0.3399, 0.8962], ["O", 0.2307, 0.7724, 0.9025], ["O", 0.8543, 0.3613, 0.5049], ["Sr", 0.976, 0.3705, 0.5642], ["Sr", 0.2873, 0.0385, 0.4489], ["O", 0.7563, 0.6087, 0.8817], ["O", 0.5469, 0.384, 0.7139], ["Ga", 0.0219, 0.9174, 0.7332], ["O", 0.4507, 0.8331, 0.8064], ["Ga", 0.908, 0.5242, 0.6345], ["O", 0.3725, 0.797, 0.7249], ["Ga", 0.6856, 0.5883, 0.8338], ["O", 0.5235, 0.6063, 0.7628], ["O", 0.2184, 0.4631, 0.5808], ["O", 0.521, 0.559, 0.8437], ["O", 0.2552, 0.3587, 0.8741], ["O", 0.8623, 0.9558, 0.7187], ["O", 0.0491, 0.0042, 0.438], ["O", 0.888, 0.373, 0.4118], ["Ga", 0.1149, 0.6544, 0.4647], ["Sr", 0.4628, 0.0182, 0.9244], ["Ga", 0.208, 0.485, 0.6337], ["Ga", 0.868, 0.136, 0.7224], ["Sr", 0.0133, 0.2263, 0.4701], ["O", 0.0313, 0.5304, 0.4378], ["O", 0.7491, 0.4792, 0.7917], ["O", 0.523, 0.0155, 0.4343], ["O", 0.4299, 0.3179, 0.5444], ["O", 0.1938, 0.1847, 0.8204], ["O", 0.3797, 0.3831, 0.984], ["O", 0.5243, 0.2167, 0.9585], ["O", 0.484, 0.6227, 0.6786], ["O", 0.9143, 0.0241, 0.5059], ["O", 0.6839, 0.004, 0.7967], ["Sr", 0.062, 0.3504, 0.7109], ["O", 0.2824, 0.9268, 0.97], ["O", 0.9928, 0.8033, 0.7712], ["Ga", 0.3009, 0.1949, 0.864], ["O", 0.1911, 0.9062, 0.5005], ["Sr", 0.7994, 0.5465, 0.463], ["O", 0.685, 0.1074, 0.712], ["O", 0.3517, 0.4156, 0.6545], ["O", 0.1524, 0.3019, 0.5209], ["O", 0.8229, 0.2984, 0.7433], ["O", 0.2851, 0.9172, 0.5842], ["Ga", 0.2698, 0.7504, 0.9531], ["O", 0.6291, 0.6261, 0.9848], ["O", 0.6732, 0.358, 0.4436], ["Sr", 0.05, 0.0597, 0.6259], ["Sr", 0.0303, 0.2465, 0.8782], ["Sr", 0.2483, 0.8745, 0.8447], ["O", 0.713, 0.7462, 0.8136], ["O", 0.2457, 0.0571, 0.8898], ["O", 0.2343, 0.6039, 0.4975], ["O", 0.3746, 0.8703, 0.402], ["O", 0.7624, 0.4384, 0.6305], ["Sr", 0.8141, 0.6907, 0.7516], ["O", 0.7198, 0.9165, 0.5491], ["O", 0.8654, 0.8846, 0.4087], ["Sr", 0.4809, 0.3971, 0.9015], ["O", 0.2294, 0.233, 0.7387], ["Ga", 0.8918, 0.3593, 0.792], ["O", 0.2216, 0.9508, 0.7755], ["O", 0.1923, 0.6578, 0.6382], ["O", 0.6635, 0.1554, 0.5193], ["Sr", 0.7492, 0.2354, 0.9563], ["O", 0.4458, 0.7597, 0.9597], ["Sr", 0.1603, 0.5572, 0.8906], ["Ga", 0.6084, 0.103, 0.7609], ["Ga", 0.6096, 0.877, 0.8246], ["O", 0.0176, 0.8459, 0.6119], ["O", 0.9888, 0.7474, 0.4857], ["Ga", 0.0533, 0.7506, 0.6542], ["O", 0.4651, 0.195, 0.8728], ["O", 0.8877, 0.8692, 0.9839], ["O", 0.6072, 0.9347, 0.8738], ["Ga", 0.3511, 0.0617, 0.6068], ["Sr", 0.3174, 0.4009, 0.4806], ["O", 0.371, 0.091, 0.5107], ["Sr", 0.13, 0.6879, 0.5648], ["Sr", 0.1783, 0.6856, 0.75], ["O", 0.5067, 0.0572, 0.5804], ["O", 0.9741, 0.4507, 0.8904], ["O", 0.2124, 0.7338, 0.4289], ["O", 0.7041, 0.7398, 0.4379], ["Sr", 0.8029, 0.7875, 0.6062], ["O", 0.2083, 0.2382, 0.4339], ["O", 0.9756, 0.2221, 0.951], ["Sr", 0.7528, 0.2056, 0.6407], ["Ga", 0.0267, 0.912, 0.4861], ["Ga", 0.5596, 0.8858, 0.5675], ["O", 0.8804, 0.156, 0.5831], ["O", 0.3656, 0.03, 0.657], ["Sr", 0.0855, 0.9599, 0.9279], ["Ga", 0.1784, 0.1172, 0.772], ["Ga", 0.381, 0.916, 0.7615], ["O", 0.4881, 0.5429, 0.4416], ["O", 0.0497, 0.4263, 0.6447], ["Ga", 0.8162, 0.468, 0.9042], ["O", 0.0864, 0.7489, 0.9663], ["O", 0.655, 0.8076, 0.7155], ["Ga", 0.8081, 0.0605, 0.5475], ["Ga", 0.6569, 0.3742, 0.7549], ["O", 0.561, 0.7565, 0.6011], ["O", 0.4541, 0.0561, 0.7487], ["O", 0.7923, 0.1684, 0.443], ["Sr", 0.9047, 0.9814, 0.8127], ["O", 0.7378, 0.971, 0.6406], ["Sr", 0.669, 0.1788, 0.8487], ["O", 0.9166, 0.6576, 0.6696], ["O", 0.37, 0.3776, 0.4058], ["Ga", 0.5198, 0.7133, 0.7223], ["O", 0.1357, 0.1035, 0.9891], ["O", 0.2689, 0.497, 0.7296], ["O", 0.2706, 0.6373, 0.8136], ["O", 0.0281, 0.4421, 0.7767], ["O", 0.2574, 0.5699, 0.9582], ["O", 0.4636, 0.8512, 0.5237], ["Ga", 0.7162, 0.9433, 0.6908], ["Ga", 0.2628, 0.3088, 0.5618], ["O", 0.2381, 0.1829, 0.5967], ["Sr", 0.3621, 0.8085, 0.6506], ["O", 0.7953, 0.4663, 0.9602], ["Ga", 0.4091, 0.4856, 0.7021], ["Ga", 0.436, 0.6478, 0.8069], ["O", 0.9377, 0.5881, 0.5852], ["Ga", 0.4972, 0.164, 0.5373], ["Sr", 0.3988, 0.2008, 0.6975], ["Sr", 0.7741, 0.832, 0.9065], ["Sr", 0.7083, 0.9594, 0.4681], ["Sr", 0.4112, 0.7258, 0.4681], ["Ga", 0.7315, 0.2682, 0.4851], ["O", 0.0157, 0.0814, 0.7547], ["O", 0.9404, 0.1799, 0.6767], ["O", 0.9363, 0.951, 0.8786], ["O", 0.1135, 0.8494, 0.694], ["O", 0.7128, 0.0069, 0.9571], ["O", 0.8836, 0.2297, 0.8248], ["Ga", 0.3203, 0.9435, 0.533], ["O", 0.5959, 0.252, 0.7853], ["Sr", 0.5585, 0.5314, 0.6207]]}, "definitions": "The barrier for holes is the channel's valence edge less the insulator's, and that for electrons is the insulator's conduction edge less the channel's. By our own rule, the glass's valence edge passes over one filled level for every 20 anions, which in oxides usually puts it 0.2 to 0.7 eV under the highest, and with nitrogen can put it further. Its conduction edge passes over up to as many empty levels that are spread over fewer than ten atoms.", "run_times": ["r²SCAN and HSE06 on the channel's crystal in our DFT code (8 atoms): 26 s on 16 vCPUs (Intel Xeon).", "melt, quench and vibrations of the glass with PET-MAD, 6 runs (108 atoms): 1,003 to 1,596 s each on 4 vCPUs (AMD EPYC, Intel Xeon).", "r²SCAN relaxation of the glass in our DFT code, 6 runs (108 atoms): 214 to 1,415 s each on 16 vCPUs (Intel Xeon).", "levels of the glass in our DFT code, once with HSE06 and twice with dielectric-dependent PBE0, 6 runs (108 atoms): 373 to 773 s each on 16 vCPUs (AMD EPYC, Intel Xeon).", "melt and quench of the insulator on the channel with PET-MAD, 10 runs (230 atoms): 695 to 1,423 s each on 16 vCPUs (AMD EPYC, Intel Xeon).", "r²SCAN relaxation of the stack in our DFT code, 10 runs (230 atoms): 183 to 708 s each on 16 vCPUs (AMD EPYC, Intel Xeon)."]}